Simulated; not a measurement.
{"formula": "C7H10CuO10", "space_group": "P-1", "property": "Bader charges", "method": {"name": "r²SCAN+rVV10, with Bader's analysis of the density", "program": "our DFT code", "known_error": "In our tests on over 100 crystals, our DFT code's and VASP's mean charges of an element differed by 0.01 e in the median, and by about 0.3 e at most, in perchlorates, where our DFT code's match a calculation with all the electrons."}, "notes": ["Sites are numbered by element in the order of the structure's list, and are given only where an element's atoms differ by 0.05 e or more.", "A Bader charge is not an oxidation state: in a salt it's usually smaller, and in an alloy it also counts how the atoms share the space.", "Our own script averages the atoms' charges, and gives any maximum of the density on a bond between two like atoms of a non-metal or metalloid to those atoms.", "The remaining notes are on the crystal's structure and ground state.", "r²SCAN binds monovalent Cu in oxides too weakly against divalent Cu and the metal, by about 0.1 eV for each Cu atom in our test against measurement. So it makes Cu₂O unstable against CuO and Cu, though the real one is stable.", "Without a U, the gap in r²SCAN+rVV10 of a compound with moments on an open d shell can be several times too narrow.", "r²SCAN+rVV10 can choose the wrong magnetic order, or give one to a crystal that really has none."], "caution": "The crystal's structure or ground state is in some doubt; see the notes after the results.", "values": {"mean_charges_e": {"Cu": 1.32, "H": 0.55, "C": 0.79, "O": -1.24}, "charges_of_unlike_sites_e": {"H1": 0.62, "H2": 0.66, "H3": 0.16, "H4": 0.66, "H5": 0.65, "H6": 0.17, "H7": 0.65, "H8": 0.63, "H9": 0.65, "H10": 0.65, "C1": 1.81, "C2": 1.8, "C3": 0.03, "C4": 0.49, "C5": 0.02, "C6": 0.49, "C7": 0.91, "O1": -1.25, "O2": -1.24, "O3": -1.23, "O4": -1.27, "O5": -1.26, "O6": -1.22, "O7": -1.22, "O8": -1.25, "O9": -1.24, "O10": -1.17}, "mean_basin_volumes_Å3": {"Cu": 9.6, "H": 2.4, "C": 7.8, "O": 15.2}}, "structure": {"cell": {"a": 4.849, "b": 9.823, "c": 10.321, "alpha": 94.31, "beta": 96.29, "gamma": 97.49}, "sites": [["Cu", "1a", 0, 0, 0], ["Cu", "1f", 0.5, 0, 0.5], ["H", "2i", 0.049, 0.2103, 0.1901], ["H", "2i", 0.0943, 0.0552, 0.6247], ["H", "2i", 0.1574, 0.4524, 0.3759], ["H", "2i", 0.2039, 0.928, 0.691], ["H", "2i", 0.2443, 0.9231, 0.2051], ["H", "2i", 0.2345, 0.5439, 0.9066], ["H", "2i", 0.2327, 0.22, 0.4885], ["H", "2i", 0.2774, 0.7941, 0.8312], ["H", "2i", 0.4091, 0.2127, 0.3673], ["H", "2i", 0.4584, 0.9268, 0.1033], ["C", "2i", 0.1245, 0.7292, 0.3717], ["C", "2i", 0.1935, 0.2684, 0.9263], ["C", "2i", 0.2942, 0.5021, 0.3117], ["C", "2i", 0.3045, 0.6396, 0.3041], ["C", "2i", 0.3684, 0.4953, 0.8452], ["C", "2i", 0.3712, 0.3577, 0.8452], ["C", "2i", 0.4563, 0.4252, 0.2328], ["O", "2i", 0.0241, 0.3227, 0.5492], ["O", "2i", 0.01, 0.3208, 0.9766], ["O", "2i", 0.1275, 0.8514, 0.8185], ["O", "2i", 0.1343, 0.851, 0.3376], ["O", "2i", 0.2215, 0.9843, 0.6154], ["O", "2i", 0.2518, 0.1452, 0.9334], ["O", "2i", 0.3075, 0.9752, 0.133], ["O", "2i", 0.3865, 0.1763, 0.4525], ["O", "2i", 0.443, 0.2955, 0.2291], ["O", "2i", 0.4691, 0.7098, 0.228]], "relaxed_in": "r²SCAN+rVV10", "starting_structure": "a measured one from the Crystallography Open Database"}, "ground_state": {"method": "r²SCAN+rVV10", "program": "our DFT code", "energy_above_hull_meV_per_atom": 136, "magnetic_order": "ferromagnetic", "kind_of_order_is_decided_in_this_method": false}, "notes_on_the_results": {"notes": ["The remaining notes are on the crystal's structure and ground state.", "Its volume ends 5% smaller than in the measured structure from which it began. The calculation leaves out thermal and zero-point expansion.", "The magnetic order is undecided, since the lowest states are too close to rank with confidence."]}, "run_times": {"this_property": ["Our DFT code, r²SCAN+rVV10 single point with Bader charges (56 atoms, 96 k-points, spin-polarised): 73 s on 16 vCPUs (AMD EPYC)."]}}